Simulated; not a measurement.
{"formula": "Ta3VRu", "space_group": "C2/m", "property": "electric field gradients and quadrupole couplings", "method": {"name": "r²SCAN", "program": "dft", "known_error": "In our tests on 74 crystals, none a known magnet or with a U, 83 quadrupole couplings lay typically 10% from the measured ones, but small ones can be far off, and in four salts with nearly degenerate d orbitals Fe's Mössbauer splittings were mostly 1.6 to 3 times too large."}, "notes": ["The gradients are for atoms at rest. Vzz is the tensor's principal value of largest size. A coupling is the size of eQVzz/h, for the isotope's tabulated quadrupole moment Q (Stone, IAEA, INDC(NDS)-0833, 2021). A site's number counts its element's sites in the structure's order.", "Spin–orbit coupling is left out, which can move the gradients at and beside Ta. In our tests it moved some heavy elements' by next to nothing, and Bi's in Bi₂Se₃ by over half.", "The gradients are those of the magnetic state, whose order, uneven filling of the orbitals or slight distortion can give a site a gradient or an asymmetry that the structure's symmetry forbids. Where it makes a site's atoms differ, the largest is given. An NQR line leaves out the hyperfine field of that order, which would split it."], "caution": "Some of these results are doubtful; see the notes after them.", "structure": {"cell": {"a": 10.153, "b": 3.15, "c": 10.089, "beta": 90.7}, "sites": [["Ta", "4i", 0.1426, 0, 0.4546], ["Ta", "4i", 0.251, 0, 0.7495], ["Ta", "4i", 0.3561, 0, 0.0483], ["V", "4i", 0.45, 0, 0.3463], ["Ru", "4i", 0.0501, 0, 0.1514]], "relaxed_in": "r²SCAN", "starting_structure": "a calculated one from the Alexandria database"}, "values": {"sites": {"Ta1": {"Vzz_1e21_V_per_m2": 7.99, "asymmetry": 0.49, "isotope": "181Ta", "quadrupole_coupling_size_MHz": 613, "highest_NQR_line_MHz": 128}, "Ta2": {"Vzz_1e21_V_per_m2": 9.1, "asymmetry": 0.23, "isotope": "181Ta", "quadrupole_coupling_size_MHz": 698, "highest_NQR_line_MHz": 149}, "Ta3": {"Vzz_1e21_V_per_m2": 5.92, "asymmetry": 0.04, "isotope": "181Ta", "quadrupole_coupling_size_MHz": 454, "highest_NQR_line_MHz": 97.2}, "V": {"Vzz_1e21_V_per_m2": 0.82, "asymmetry": 0.84, "Vzz_axis": "at 35° to its shortest bond (to Ru)", "isotope": "51V", "quadrupole_coupling_size_MHz": 1.03, "highest_NQR_line_MHz": 0.203}, "Ru": {"Vzz_1e21_V_per_m2": 4.21, "asymmetry": 0.5, "isotope": "101Ru", "quadrupole_coupling_size_MHz": 46.9, "highest_NQR_line_MHz": 13.5}}}, "ground_state": {"method": "r²SCAN", "program": "dft", "energy_above_hull_meV_per_atom": 70, "magnetic_order": "antiferromagnetic", "kind_of_order_is_decided_in_this_method": false}, "notes_on_the_results": {"notes": ["By Löwdin's projections, V's d orbitals hold 3.90 electrons, and dxy + dx²−y² − (dxz + dyz)/2 − dz² is +0.14, with z along the axis of Vzz. These counts move charge from anions to cations, so they compare only between sites with like neighbours, and to about 0.03 electron. A positive imbalance makes Vzz more positive, but uneven p orbitals, which aren't counted, often outweigh it.", "At Ta1, Ta2, Ta3 and Ru, a coarser mesh of k-points may change the gradient by up to a quarter, or by 0.04 × 10²¹ V/m² where it is small.", "Where the asymmetry is near 1, Vzz's sign and axis say little.", "The remaining notes are on the crystal's structure and ground state.", "The magnetic order is undecided, since the lowest states are too close to rank with confidence. Only some starts reach its moments, and DFT often gives such a metal moments that the real one lacks, so this one's may not be real."]}, "run_times": {"this_property": ["r²SCAN single point with electric field gradients, 2 runs (10 atoms, spin-polarised): 3.3 min (1,176 k-points) and 6.8 min (2,560 k-points) on 16 vCPUs (AMD EPYC).", "r²SCAN single point (10 atoms, 576 k-points, spin-polarised): 2.2 min on 16 vCPUs (AMD EPYC).", "Together these used 3.3 vCPU-hours."]}}